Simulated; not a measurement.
{"formula": "Tl2NpO2F4", "space_group": "C2/m", "property": "Bader charges", "method": {"name": "r²SCAN+U (U = 1 eV on Np), with Bader's analysis of the density", "program": "our DFT code", "known_error": "In our tests on over 100 crystals, our DFT code's and VASP's mean charges of an element differed by 0.01 e in the median, and by about 0.3 e at most, in perchlorates, where our DFT code's match a calculation with all the electrons."}, "notes": ["A Bader charge is not an oxidation state: in a salt it's usually smaller, and in an alloy it also counts how the atoms share the space.", "Our own script averages the atoms' charges, and gives any maximum of the density on a bond between two like atoms of a non-metal or metalloid to those atoms.", "The values leave out spin–orbit coupling.", "The remaining notes are on the crystal's structure and ground state.", "The ground state's moments on neptunium are the spins alone, without the orbital moments that spin–orbit coupling brings. The real moments on neptunium, and their order, may be quite different, or they may vanish.", "With spin–orbit coupling a gap in r²SCAN+U is usually too narrow, so it needn't be nearer the real one than the gap without.", "r²SCAN+U can choose the wrong magnetic order, or give one to a crystal that really has none."], "caution": "The crystal's structure or ground state is in some doubt; see the notes after the results.", "values": {"mean_charges_e": {"Tl": 0.9, "Np": 2.99, "O": -0.91, "F": -0.74}, "mean_basin_volumes_Å3": {"Tl": 27.8, "Np": 14.3, "O": 15.6, "F": 14.9}}, "structure": {"cell": {"a": 10.507, "b": 6.352, "c": 4.815, "beta": 91.72}, "sites": [["Tl", "4i", 0.3383, 0, 0.6642], ["Np", "2a", 0, 0, 0], ["O", "4i", 0.1374, 0, 0.2285], ["F", "8j", 0.0878, 0.253, 0.7633]], "relaxed_in": "r²SCAN+U (U = 1 eV on Np)", "starting_structure": "a calculated one from the Alexandria database"}, "ground_state": {"method": "r²SCAN+U", "program": "our DFT code", "energy_above_hull_meV_per_atom": 3, "magnetic_order": "ferromagnetic", "kind_of_order_is_decided_in_this_method": false}, "notes_on_the_results": {"notes": ["The remaining notes are on the crystal's structure and ground state.", "The magnetic order is undecided, since the lowest states are too close to rank with confidence."]}, "run_times": {"this_property": ["Our DFT code, r²SCAN+U single point with Bader charges (9 atoms, 240 k-points, spin-polarised): 10 s on 16 vCPUs (AMD EPYC)."]}}